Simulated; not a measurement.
{"formula": "Ca2CrSbO6", "space_group": "P2_1/c", "property": "lattice thermal conductivity", "of": {"temperature_K": 300}, "method": {"name": "the phonons' Boltzmann equation with three-phonon, four-phonon and isotope scattering but none by spins, and wave-like tunnelling between branches, on forces from r²SCAN+U", "program": "The DFT code, phono3py 4.13 and FourPhonon 1.3, with our own scripts for the force constants", "known_error": "In our test of r²SCAN near 300 K on 44 crystals that are bonded in three dimensions, it lay typically 13% above single crystals' measured values and 50% above polycrystals', and one in ten was off by a factor of 2. None of those was a metal or a magnet, or held hydrogen."}, "notes": ["The crystal is taken as perfectly ordered, and any mixing of its elements on one kind of site, as in a solid solution, would usually lower the conductivity, and greatly if their masses differ widely.", "The conductivity is a mean over directions, for the perfect lattice as it is at 0 K, whether or not that survives to this temperature.", "The force constants were fitted to the forces in 70 randomly displaced supercells, with Born charges found by perturbation theory with PBEsol+U, on the crystal as relaxed in that, with a U of 2.8 eV on Cr.", "The forces are those of the ferromagnetic state that was calculated, at 0 K. Heat that the spins carry is left out, and so is their scattering of phonons. That scattering would lower the lattice's part, above all where the spins are disordered. In our test at 300 K, MnF₂, MnO and MnTe, and NiO and Fe₂O₃ with a U, came out at 0.7 to 1.4 times their measured conductivities, but Cr₂O₃ at 3.4 times.", "The strongest bonds set the cubic forces' share, which says little of a loosely held atom.", "The carriers' medians are weighted by the heat that each mode carries, and that of the free path needn't be the product of the other two. These medians follow whichever modes still carry the heat, so more scattering can raise them.", "Branches are counted from the lowest at each wavevector.", "The phonons' mesh has 315 wavevectors, and a listed mode's share of the heat is that of all its equivalent wavevectors together. The modes nearest Γ also stand for the longer waves that the mesh misses, so their shares, and those of the lowest frequencies, depend on the mesh.", "Tunnelling between branches is in the conductivity, and is left out of the shares of the heat and of the medians.", "The grains' walls are taken to scatter every phonon. The values by axis within one grain have the bulk crystal's tunnelling.", "An element's sites are numbered in the order in which the structure lists them.", "The heat capacity and the diffusivity too are the vibrations' alone.", "Wavevectors q are in the reciprocal axes of the conventional cell.", "The values leave out spin–orbit coupling.", "The remaining notes are on the crystal's structure and ground state.", "In our tests on oxides, the gap in r²SCAN with a U missed measured ones by 0.5 eV on average, and was about as often too wide as too narrow.", "r²SCAN+U can choose the wrong magnetic order, or give one to a crystal that really has none."], "values": {"conductivity_W_per_m_K": 8.2, "conductivity_by_axis_W_per_m_K": {"a": 8.0, "b": 7.6, "c": 8.2}, "principal_conductivities_W_per_m_K": [7.6, 7.8, 9.1], "isotopically_pure_conductivity_W_per_m_K": 8.2, "conductivity_in_100_nm_grains_W_per_m_K": 5.3, "conductivity_by_axis_within_one_100_nm_grain_W_per_m_K": {"a": 5.3, "b": 5.1, "c": 5.3}, "frequency_below_which_heat_is_carried_in_100_nm_grains_cm-1": {"50%": 99, "90%": 281}, "percent_of_heat_by_the_lowest_three_branches_in_100_nm_grains": 65, "lattice_thermal_diffusivity_mm2_per_s": 2.9, "isochoric_heat_capacity_MJ_per_m3_K": 2.77, "heat_carriers": {"median_free_path_nm": 47, "median_speed_km_per_s": 3.9, "median_lifetime_ps": 11, "percent_of_heat_capacity_that_carries_half_the_heat": 0.62}, "frequency_below_which_heat_is_carried_cm-1": {"50%": 87, "90%": 216}, "percent_of_heat_by_frequency_cm-1": {"0 to 50": 17, "50 to 100": 49, "100 to 150": 18, "150 to 200": 5, "200 to 250": 4, "250 to 300": 3, "300 to 350": 2, "over 350": 3}, "percent_of_heat_by_branch": {"1": 25, "2": 23, "3": 28, "4": 4, "5": 3, "6": 1, "7 to 60": 16}, "modes_that_carry_the_most_heat": [{"branch": 3, "at": "q = (1/9, 0, 0)", "equivalent_wavevectors": 2, "frequency_cm-1": 63, "speed_km_per_s": 7.4, "lifetime_ps": 27, "percent_of_heat": 3.8}, {"branch": 3, "at": "q = (0, 1/7, 1/5)", "equivalent_wavevectors": 4, "frequency_cm-1": 94, "speed_km_per_s": 7.4, "lifetime_ps": 15, "percent_of_heat": 3.7}, {"branch": 3, "at": "q = (0, 1/7, 0)", "equivalent_wavevectors": 2, "frequency_cm-1": 65, "speed_km_per_s": 7.2, "lifetime_ps": 19, "percent_of_heat": 3.0}, {"branch": 3, "at": "q = (1/9, 0, −1/5)", "equivalent_wavevectors": 2, "frequency_cm-1": 59, "speed_km_per_s": 7.3, "lifetime_ps": 23, "percent_of_heat": 3.0}, {"branch": 3, "at": "q = (1/9, 1/7, 0)", "equivalent_wavevectors": 4, "frequency_cm-1": 92, "speed_km_per_s": 7.2, "lifetime_ps": 12, "percent_of_heat": 2.8}, {"branch": 3, "at": "q = (0, 0, 1/5)", "equivalent_wavevectors": 2, "frequency_cm-1": 68, "speed_km_per_s": 7.6, "lifetime_ps": 18, "percent_of_heat": 2.7}, {"branch": 3, "at": "q = (1/9, 1/7, −1/5)", "equivalent_wavevectors": 4, "frequency_cm-1": 89, "speed_km_per_s": 7.1, "lifetime_ps": 11, "percent_of_heat": 2.5}, {"branch": 1, "at": "q = (1/9, 0, −1/5)", "equivalent_wavevectors": 2, "frequency_cm-1": 34, "speed_km_per_s": 4.3, "lifetime_ps": 44, "percent_of_heat": 2.0}], "heat_capacity_weighted_anharmonic_linewidth_percent_of_frequency": 1.5, "cubic_forces_at_classical_thermal_displacements_percent_of_harmonic": 15, "four_phonon_percent_of_heat_carrying_phonons_scattering": 8, "tunnelling_percent_of_conductivity": 6}, "structure": {"cell": {"a": 5.404, "b": 5.518, "c": 9.386, "beta": 124.93}, "sites": [["Ca", "4e", 0.2376, 0.0485, 0.7493], ["Cr", "2a", 0, 0, 0], ["Sb", "2d", 0.5, 0, 0.5], ["O", "4e", 0.1593, 0.2044, 0.4542], ["O", "4e", 0.2506, 0.7074, 0.4528], ["O", "4e", 0.3403, 0.0266, 0.251]], "relaxed_in": "r²SCAN+U (U = 1 eV on Cr)", "starting_structure": "a calculated one from the Open Quantum Materials Database"}, "ground_state": {"method": "r²SCAN+U", "program": "dft", "energy_above_hull_meV_per_atom": 0, "magnetic_order": "ferromagnetic"}, "notes_on_the_results": {"notes": ["The direction of the lowest principal value lies along b.", "The conductivity would be 10% higher without four-phonon scattering, and unchanged in the relaxation-time approximation.", "Our own correction for the longest sound waves, which phono3py's mesh samples poorly, gives 17% of the conductivity.", "Tunnelling isn't calculated again for the mean values without four-phonon scattering, with one isotope of each element and in grains, but is held at 0.51 W/(m K).", "By the fitted force constants, the lowest optical mode at Γ is 121 cm⁻¹, with 44% of its kinetic energy on Sb, 26% on O (14% on O1 and 11% on O2) and 25% on Ca; and the lowest mode of the waves that double the cell, at q = (0, 0, 1/2), is 85 cm⁻¹, moving the atoms mostly along a, with 39% of its kinetic energy on Sb, 27% on O (10% on O2 and 10% on O1), 23% on Ca and 12% on Cr.", "A separate calculation of its harmonic spectrum, by frozen waves, found no imaginary mode at its own wavevectors.", "The remaining notes are on the crystal's structure and ground state.", "The gap depends on the magnetic order: on the k-points of the final runs in r²SCAN+U, an order with opposed spins at +2.5 meV per Cr has a gap about 0.3 eV wider than the given order's."]}, "run_times": {"this_property": ["Drawing of randomly displaced supercells: 3 s on 4 vCPUs (AMD EPYC).", "r²SCAN+U single point, 74 runs (spin-polarised): from 16 s (80 atoms, 4 k-points) to 70 s (100 atoms, 2×2×2 k-mesh) on 16 vCPUs (AMD EPYC), summing to 38 min.", "PBEsol+U single point (20 atoms, 36 k-points, spin-polarised): 13 s on 4 vCPUs (AMD EPYC).", "PBEsol+U single point (20 atoms, 200 k-points, spin-polarised): 13 s on 16 vCPUs (AMD EPYC).", "PBEsol+U relaxation (20 atoms, 36 k-points, spin-polarised, 5 steps): 11 s on 16 vCPUs (AMD EPYC).", "PBEsol+U single point with band energies, 2 runs (20 atoms, 200 k-points, spin-polarised): 19 s (bands at 35 k-points) and 28 s (bands at 97 k-points) on 16 vCPUs (AMD EPYC).", "PBEsol+U DFPT permittivity and Born charges with their ground state (20 atoms, 72 k-points, 288-point k-mesh for the field's response in a reduced basis, spin-polarised): 4.2 min on 16 vCPUs (AMD EPYC).", "phono3py and FourPhonon, phonon Boltzmann transport with three-phonon scattering and randomly sampled four-phonon processes, after a fit of force constants to given forces (20 atoms, 315 three-phonon q-points): 5.7 min on 16 vCPUs (AMD EPYC).", "Together these used 13 vCPU-hours."]}}